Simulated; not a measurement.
{"formula": "ZnSiO3", "space_group": "C2/c", "property": "core-level binding energy in X-ray photoemission", "of": {"line": "Zn 2p3/2"}, "method": {"name": "HSE06 without the valence electrons' spin–orbit coupling, with a core electron taken out of one atom in a supercell of 60 atoms, and the valence electrons relaxed (ΔSCF)", "program": "dft", "known_error": "In our tests without moments, this calculation in HSE06 put 15 measured lines of elements past Ti too low by 0.4 to 2.8 eV, so only differences between one element's crystals should be set against measurements."}, "notes": ["The hole leaves the supercell charged. The DFT code adds 0.78 eV for its periodic images, with the electrons' permittivity of 3.0 to 3.2 that it gives in r²SCAN.", "Counted from the valence band's top, an energy tells as much of that top as of the atom's charge, and a spectrum that is counted from the Fermi level would lie higher.", "The sites of Zn are numbered as the structure lists them, and a value without a site is the mean over its atoms.", "The energies are the calculation's own, with no measured line to set their scale. In the supercell, the DFT code's search for a lower state of the electrons was off. Satellites, vibrations and surfaces are left out.", "The remaining notes are on the crystal's structure and ground state.", "The measured crystal that matches it was made under high pressure, and may be only metastable at normal pressure.", "The gap in r²SCAN is typically 20 to 30% too narrow, by our tests."], "structure": {"cell": {"a": 9.8, "b": 9.205, "c": 5.294, "beta": 111.73}, "sites": [["Zn", "4e", 0, 0.109, 0.25], ["Zn", "4e", 0, 0.7661, 0.25], ["Si", "8f", 0.1976, 0.4154, 0.2334], ["O", "8f", 0.1207, 0.2606, 0.1253], ["O", "8f", 0.1231, 0.0865, 0.644], ["O", "8f", 0.1448, 0.4735, 0.4737]], "relaxed_in": "r²SCAN", "starting_structure": "a measured one from the Crystallography Open Database"}, "values": {"binding_energy_from_the_valence_band_top_eV": 1016.28, "binding_energy_from_the_valence_band_top_by_site_eV": {"Zn1": 1016.14, "Zn2": 1016.41}, "counted_from": "the valence band's top"}, "ground_state": {"method": "r²SCAN", "program": "dft", "energy_above_hull_meV_per_atom": 28, "magnetic_order": "none"}, "notes_on_the_results": {"notes": ["The same calculation in plain r²SCAN gives a mean of 1022.48 eV. Part of that difference is the core's own, and alike in all of the element's crystals.", "The energies include +0.08 eV, by which a finer search of the k-points moves their zero in the ground state's own functional."]}, "run_times": {"this_property": ["HSE06 single point (20 atoms, 18 k-points): 26 s on 16 vCPUs (AMD EPYC).", "r²SCAN DFPT permittivity and Born charges with their ground state (20 atoms, 45 k-points, 96-point k-mesh for the field's response in a reduced basis): 3.2 min on 16 vCPUs (Intel Xeon).", "pydefect, image-charge correction: 1 s on 4 vCPUs (AMD EPYC).", "HSE06 ΔSCF core-level binding energy from a ground state and a spin-polarised core-hole run, 2 runs (60 atoms, 6 k-points): 7.0 to 7.4 min each on 16 vCPUs (AMD EPYC).", "r²SCAN single point (20 atoms, 18 k-points): 3 s on 4 vCPUs (AMD EPYC).", "r²SCAN ΔSCF core-level binding energy from a ground state and a spin-polarised core-hole run, 2 runs (60 atoms, 6 k-points): 35 to 91 s each on 16 vCPUs.", "Together these used 5.4 vCPU-hours."]}}